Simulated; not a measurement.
{"formula": "NaGdAs2O7", "space_group": "C2", "property": "refractive index and optical absorption", "method": {"name": "r²SCAN by independent particles, moved to HSE06's gap, without excitons, local fields, phonons or spin–orbit coupling", "program": "dft", "known_error": "We have no test on magnets, and in our tests on 54 other crystals with direct gaps over 1.2 eV, it missed the refractive index measured below the gap by 3% on average."}, "notes": ["In a magnet one shift for all transitions is crude, and those within an ion's own shell, which colour many such crystals, are missing. r²SCAN misplaces the f levels of Gd, so the transitions from or to them are unreliable.", "The remaining notes are on the crystal's structure and ground state.", "The gap in r²SCAN is typically 20 to 30% too narrow, by our tests.", "r²SCAN can choose the wrong magnetic order, or give one to a crystal that really has none."], "caution": "The crystal's structure or ground state is in some doubt; see the notes after the results.", "structure": {"cell": {"a": 7.156, "b": 9.29, "c": 4.999, "beta": 102.15}, "sites": [["Na", "2a", 0, 0, 0], ["Gd", "2a", 0, 0.6157, 0], ["As", "4c", 0.2127, 0.2898, 0.415], ["O", "2b", 0, 0.2292, 0.5], ["O", "4c", 0.1296, 0.8013, 0.2882], ["O", "4c", 0.1831, 0.4464, 0.2504], ["O", "4c", 0.2485, 0.6538, 0.7858]], "relaxed_in": "r²SCAN", "starting_structure": "a calculated one from the Alexandria database"}, "values": {"refractive_index_at_long_wavelengths": 1.69, "electronic_permittivity": 2.87, "refractive_index_at_589_nm": 1.71, "refractive_index_at_589_nm_by_polarisation": {"at 18° from a": 1.7, "at 30° from c": 1.71, "along b": 1.72}, "birefringence_at_long_wavelengths": 0.022, "birefringence_at_589_nm": 0.022, "abbe_number": 51, "onset_of_direct_absorption_at_1_per_μm_eV": 5.93, "onset_above_band_gap_eV": 0.26, "onset_of_direct_absorption_at_10_per_μm_eV": 6.81, "direct_absorption_at_589_nm_per_μm": 0, "efficiency_of_an_ideal_solar_cell_0.5_μm_thick_by_direct_absorption_percent": 0.0}, "ground_state": {"method": "r²SCAN", "program": "dft", "energy_above_hull_meV_per_atom": 27, "magnetic_order": "ferromagnetic", "kind_of_order_is_decided_in_this_method": false}, "notes_on_the_results": {"notes": ["Every transition is moved up by 1.29 eV, which makes the least direct gap 5.75 eV, as in HSE06. The band gap in HSE06 is 5.68 eV, and without phonons nothing is absorbed between the two.", "The transition across r²SCAN's least direct gap, at Γ, is weak: its Kane energy 2|p|²/m is 1.00 eV, as a mean over polarisations. The first transition at that point whose mean Kane energy is 1 eV or more lies 0.42 eV higher.", "Some polarisation reaches 1 per μm at 5.81 eV, and at 6.18 eV all of them do, a spread of 0.37 eV. The first polarisation lies at 23° from c and the last at 44° from c, 67° apart.", "Up to 13 eV, the mean ε₂, smoothed by 0.1 eV, has peaks of 3.3 at 8.7 eV and 3.2 at 11.9 eV.", "The onsets share the error of HSE06's gap. In our tests on crystals other than halides to which it gave 4 to 6 eV, HSE06 missed 14 measured band gaps by 0.4 eV on average, nearly always too narrow, and 28 edges of absorption by as much, either way.", "The remaining notes are on the crystal's structure and ground state.", "The magnetic order is undecided, since the lowest states are too close to rank with confidence.", "The gap depends on the order: in r²SCAN and on the same k-points, another state, with opposed spins and no net moment, has a gap that is 0.07 eV wider."]}, "run_times": {"this_property": ["HSE06 single point with band energies (11 atoms, 36 k-points, bands at 4 k-points, spin-polarised): 44 s on 16 vCPUs (Intel Xeon).", "r²SCAN single point with independent-particle optics (11 atoms, 256 k-points, 64-point k-mesh for the optics, 100 bands, k·p interpolation between the k-points, spin-polarised): 58 s on 16 vCPUs (Intel Xeon).", "r²SCAN single point with independent-particle optics (11 atoms, 256 k-points, 1 k-point for the optics, 32 empty bands, spin-polarised): 70 s on 16 vCPUs (AMD EPYC).", "Together these used 46 vCPU-minutes."]}}